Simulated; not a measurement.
{"formula": "BaRuN3", "space_group": "Cmcm", "property": "electric field gradients and quadrupole couplings", "method": {"name": "r²SCAN", "program": "dft", "known_error": "In our tests on 74 crystals, 83 quadrupole couplings of various elements lay typically 10% from the measured ones, and within 25% four times in five, though small ones can be far off."}, "notes": ["The gradients are for atoms at rest. Vzz is the tensor's principal value of largest size. A coupling is the size of eQVzz/h, for the isotope's tabulated quadrupole moment Q (Stone, IAEA, INDC(NDS)-0833, 2021). A site's number counts its element's sites in the structure's order."], "caution": "Some of these results are doubtful; see the notes after them.", "values": {"sites": {"Ba": {"Vzz_1e21_V_per_m2": -5.76, "asymmetry": 0.36, "isotope": "137Ba", "quadrupole_coupling_size_MHz": 32.8, "highest_NQR_line_MHz": 16.8}, "Ru": {"Vzz_1e21_V_per_m2": 2.59, "asymmetry": 0.7, "isotope": "101Ru", "quadrupole_coupling_size_MHz": 28.8, "highest_NQR_line_MHz": 8.02}, "N1": {"Vzz_1e21_V_per_m2": 1.39, "asymmetry": 0.3, "Vzz_axis": "along a", "isotope": "14N", "quadrupole_coupling_size_MHz": 0.688, "highest_NQR_line_MHz": 0.568}, "N2": {"Vzz_1e21_V_per_m2": 2.07, "asymmetry": 0.99, "isotope": "14N", "quadrupole_coupling_size_MHz": 1.03, "highest_NQR_line_MHz": 1.02}}}, "structure": {"cell": {"a": 4.157, "b": 13.226, "c": 5.821}, "sites": [["Ba", "4c", 0, 0.3702, 0.25], ["Ru", "4c", 0, 0.0871, 0.25], ["N", "4a", 0, 0, 0], ["N", "8g", 0.1493, 0.6881, 0.25]], "relaxed_in": "r²SCAN", "starting_structure": "a calculated one from the Alexandria database"}, "ground_state": {"method": "r²SCAN", "program": "dft", "energy_above_hull_meV_per_atom": 61, "magnetic_order": "none"}, "notes_on_the_results": {"notes": ["By Löwdin's projections, N1's p orbital along the axis of Vzz holds 1.34 electrons, and the two across it 1.34 each on average; N2's p orbital along the axis of Vzz holds 1.18 electrons, and the two across it 1.32 each on average. These counts move charge from anions to cations, so they compare only between sites with like neighbours, and to about 0.03 electron. In our tests an imbalance of under 0.2 electron followed the gradient poorly.", "At Ba and Ru, a coarser mesh of k-points may change the gradient by up to a quarter, or by 0.04 × 10²¹ V/m² where it is small.", "Where the asymmetry is near 1, Vzz's sign and axis say little."]}, "run_times": {"this_property": ["r²SCAN single point with electric field gradients, 2 runs (10 atoms): 7 s (1,200 k-points) and 28 s (2,700 k-points) on 16 vCPUs.", "r²SCAN single point (10 atoms, 560 k-points): 27 s on 4 vCPUs (Intel Xeon).", "Together these used 11 vCPU-minutes."]}}